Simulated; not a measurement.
{"fragment": "H", "formula": "H", "covered_by": "tmm*, 3 in the cell, or 2.2 a nm²", "abbreviations": {"tmm": "trimethylenemethane, C4H6"}, "face": "Ru(10-15)", "about": "Part of a network of reactions for the thermal atomic layer deposition of Ru on itself. The slab was cut from the crystal at rev-vdW-DF2's lattice (a = 2.711, c = 4.276 Å), and is 7.2 Å thick, with its lowest 50% of atoms held. It has narrow (0001) terraces, between steps of both close-packed sorts. In rev-vdW-DF2's tests of this slab with Cl, CO and an adatom, a finer k-mesh than the energies' moved an energy of adsorption by up to 0.01 eV (0.6%), a wider cell (where the site was the same) by 0.01 eV (0.6%), and more held layers by 0.13 eV (7.0%), where the percentages are of those energies' mean size.", "method": "Plane-wave PAW DFT in our DFT code. rev-vdW-DF2 made the structures and vibrations, from starts that learned potentials proposed, and r²SCAN+rVV10, optB88-vdW and RPBE are single points on those structures. optB88-vdW is close kin to rev-vdW-DF2, so their agreement shows little. RPBE has no dispersion, so it binds large fragments too weakly, to the slab and to each other. A star marks what is adsorbed. Energies are electronic, with no zero-point energy unless they say so. PET-MAD ran with D3 dispersion. The slab is Ru80, with its lowest 40 atoms held, in a cell of 1.35 nm² by 22.5 Å, with a dipole correction. Its k-mesh is 2×2 shifted for structures and 3×3 for energies, which are extrapolated from a Gaussian smearing of 0.2 eV. Each energy had a search for lower electronic states. rev-vdW-DF2's also tested for a magnet, and the other methods have spin only where it found one. In a bond or a structure the slab's atoms are marked (s) and the layer's (l), and z is from the slab's highest atom under the layer alone. Atoms count as bonded within 1.22 times the sum of their covalent radii plus 0.1 Å, and hollows of different stacking aren't told apart. Wavenumbers are with the slab held still, so by the reduced mass the stretch of a bond to one of its atoms is too low, by up to about half where that atom is much the lighter. The layer is held still too, so the stretch of a heavy atom's bond to one of its light atoms can be several times too low. The layer's copies are spectators, and whatever the equation names is added to them. Every structure has that same count, which stay whole on the slab but are arranged anew, and its energy is taken against the layer alone, as its own search arranged it, which needn't be the lowest way. What is added can squeeze the spectators into the rest of a small cell, which can cost more than on a wide face at this coverage. Only a metal atom that is added, bare or in a complex, may bond to spectators, and not if one of its ligands is their like. Any other bond to one counts as another species, and so as another step. Whether such a layer would form, or last at a process's temperature, isn't tested here.", "the_layer_alone_in_rev-vdW-DF2": {"copies_by_their_bonds": {"C to 1 Ru (×4)": 2, "C to 1 Ru (×3)": 1}}, "known_errors": ["Against 9 binding energies of H, O and small molecules on Ru, Rh and Ir, derived from measurements, the mean absolute error was 0.33 eV (29% of the mean size) in rev-vdW-DF2, 0.49 (43%) in r²SCAN+rVV10, 0.33 (29%) in optB88-vdW and 0.29 (25%) in RPBE. In rev-vdW-DF2, all of them were too strong. RPBE's error is mostly that of NH₃ and two alkanes, which it binds too weakly or not at all. In rev-vdW-DF2, 7 differences between them of over 0.2 eV (0.61 on average) were 25% off, and 100% had the right sign. So rev-vdW-DF2 missed our pass mark (0.2 eV and 25%, with differences under 50% off and 85% right in sign). Trends between faces are barely tested. No measured case had a halogen, a precursor or a large ligand, or was on Mo or a compound.", "That check is of clean faces. Among spectators only two values were checked, water's binding among O on Ru and CO's barrier to burning among O on Rh (with 0.44 of a layer, against the measured 0.5), and the mean absolute error was 0.18 eV (20% of the mean size) in rev-vdW-DF2, 0.33 (37%) in r²SCAN+rVV10, 0.18 (21%) in optB88-vdW and 0.27 (30%) in RPBE. These are too few for a pass.", "A lower arrangement may exist. A fragment that is no step's reactant has seldom had such a start.", "Of 161 random states and tops on covered faces, a search twice as long from another seed found one lower by over 0.1 eV for 29 (18%), by 1.12 eV at most, and only a higher one for 25. It found one for 1 of the 2 that had none.", "In 14 random cases with no spin in the narrower cells, VASP's r²SCAN+rVV10 gave the saddles' heights over their two ends within 0.008 eV of this program's on average (1.0% of their mean size), and 0.04 eV at worst."], "search": "The learned potential PET-MAD relaxed 64 starts, and then 32 changes to the lowest. Some were set aside, as it bonded to a spectator (4 starts); a spectator broke up (1 start). Another learned potential relaxed the lowest again. DFT relaxed 5 of the proposed structures.", "reaction": "0.5 H2(g) → H*", "its_energy_eV": {"covered": {"rev-vdW-DF2": -0.67, "r²SCAN+rVV10": -0.78, "optB88-vdW": -0.63, "RPBE": -0.52, "range": "0.26 eV, 40% of their mean size (0.15 eV without RPBE)", "signs": "agree"}, "clean": {"rev-vdW-DF2": -0.64, "r²SCAN+rVV10": -0.76, "optB88-vdW": -0.61, "RPBE": -0.53}}, "rise_from_the_clean_face_eV": {"rev-vdW-DF2": -0.03, "r²SCAN+rVV10": -0.03, "optB88-vdW": -0.02, "RPBE": 0.01, "range": "0.04 eV, of values near zero (0.01 eV without RPBE)", "signs": "too near zero to tell"}, "in_rev-vdW-DF2": {"bonded": "H to 2 Ru", "bonded_on_the_clean_face": "H to 2 Ru", "bonds_to_the_slab_Å": {"H1–Ru(s)": [1.81, 1.81]}, "bader_charge_e": -0.28, "work_function_eV": {"the_layer_alone": 4.17, "with_it": 4.24}, "wavenumbers_cm-1": "390 1073 1236", "to_the_nearest_spectators_Å": ["H1–C(l) 3.11", "H1–H(l) 3.67", "H1–H(l) 4.35"], "structure_Å": "H1 0.00 0.00 1.14; Ru(s) 0.00 -1.38 -0.03; Ru(s) -0.30 1.35 -0.02; C(l) 3.09 0.34 1.25; H(l) 0.74 3.41 2.28; H(l) -2.58 -3.48 1.52"}, "run_times": ["a search for a fragment's layers with the learned potential PET-MAD (160 atoms): 4,257 s on 16 vCPUs (AMD EPYC).", "anneals by molecular dynamics, and relaxations with a learned potential, and not DFT (110 atoms): 30 s on one shared H100.", "relaxations with a learned potential, and not DFT, 2 runs (110 to 111 atoms): 2 s each on one shared H100.", "rev-vdW-DF2 relaxation of a slab in our DFT code, 10 runs (110 to 111 atoms): 131 to 416 s each on 16 vCPUs (AMD EPYC, Intel Xeon).", "rev-vdW-DF2 single point on a slab in our DFT code, with a search for lower electronic states, 7 runs (110 to 111 atoms): 62 to 897 s each on 16 vCPUs (AMD EPYC, Intel Xeon).", "a search for a fragment's poses with the learned potential PET-MAD (81 atoms): 66 s on 16 vCPUs (AMD EPYC).", "a search for a fragment's poses among spectators with the learned potential PET-MAD (111 atoms): 512 s on 16 vCPUs (Intel Xeon).", "r²SCAN+rVV10 single point on a slab in our DFT code, with a search for lower electronic states, 3 runs (110 to 111 atoms): 230 to 624 s each on 16 vCPUs (AMD EPYC, Intel Xeon).", "optB88-vdW single point on a slab in our DFT code, with a search for lower electronic states, 3 runs (110 to 111 atoms): 69 to 76 s each on 16 vCPUs (AMD EPYC).", "RPBE single point on a slab in our DFT code, with a search for lower electronic states, 3 runs (110 to 111 atoms): 61 to 64 s each on 16 vCPUs (AMD EPYC, Intel Xeon).", "rev-vdW-DF2 force constants of an adsorbate by finite differences in our DFT code (111 atoms): 110 s on 16 vCPUs (AMD EPYC)."]}